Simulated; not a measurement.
{"formula": "La3NiIr2Zn3", "space_group": "P-62m", "property": "Bader charges", "method": {"name": "r²SCAN, with Bader's analysis of the density", "program": "our DFT code", "known_error": "In our tests on over 100 crystals, our DFT code's and VASP's mean charges of an element differed by 0.01 e in the median, and by about 0.3 e at most, in perchlorates, where our DFT code's match a calculation with all the electrons."}, "notes": ["A Bader charge is not an oxidation state: in a salt it's usually smaller, and in an alloy it also counts how the atoms share the space.", "Our own script averages the atoms' charges, and gives any maximum of the density on a bond between two like atoms of a non-metal or metalloid to those atoms.", "Electrons between the atoms, as in an electride, count as an atom's unless the density has a maximum there.", "The values leave out spin–orbit coupling."], "values": {"mean_charges_e": {"La": 1.4, "Ni": -0.76, "Ir": -1.56, "Zn": -0.1}, "mean_basin_volumes_Å3": {"La": 20.8, "Ni": 17.8, "Ir": 26.2, "Zn": 17.2}}, "structure": {"cell": {"a": 7.319, "c": 3.975}, "sites": [["La", "3f", 0.4181, 0, 0], ["Ni", "1a", 0, 0, 0], ["Ir", "2d", "1/3", "2/3", 0.5], ["Zn", "3g", 0.7785, 0, 0.5]], "relaxed_in": "r²SCAN", "starting_structure": "a calculated one from the Open Quantum Materials Database"}, "ground_state": {"method": "r²SCAN", "program": "our DFT code", "energy_above_hull_meV_per_atom": 15, "magnetic_order": "none"}, "run_times": {"this_property": ["Our DFT code, r²SCAN single point with Bader charges (9 atoms, 637 k-points): 46 s on 4 vCPUs (AMD EPYC)."]}}